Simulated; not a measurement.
{"formula": "RhAl6Si2", "space_group": "P-62m", "property": "orbital make-up of the electronic states", "method": {"name": "r²SCAN, with Löwdin's projections of the states", "program": "our DFT code", "known_error": "In our tests on 61 crystals, our DFT code and VASP agreed within 0.05 eV on a centre and 1 point on a share nine times in ten, but another choice of orbitals often changes a share by 10 to 60% of itself, and typically moves a centre by 0.1 eV, or by 0.3 for an early metal's d and 0.7 for a metal's p."}, "notes": ["Our DFT code projects the states on free atoms' orbitals, made orthogonal by Löwdin's method, and our own script averages over energy, so counts and shares are approximate.", "A shell's centre is the mean energy of the middle 80% of its filled states, over all its element's atoms, and its marks are the means around their 10% and 90% points. Its count includes its share of the bonds, so a formally empty shell has one too.", "Energies are from the Fermi level, and states are counted down to −12 eV, or −17 for Al 3p and Si 3p. A shell may have gaps between its marks, so its centre is a mean and needn't be a level. Weight in a distant band can pull a mark far out, and the centre too.", "Densities of states are of both spins, and are converged to about 5%, except beside narrow peaks and in dips. Those at the Fermi level are averaged over about 0.1 eV, so beside a steep edge they take in its tail.", "The rest of the states lies in shells that aren't named, such as most elements' outer s, or in no orbital, as between the atoms. Most metals' empty p shells aren't projected on, so their neighbours' counts and shares take in part of that weight."], "values": {"filled_shells": {"Rh 4d": {"electrons_per_atom": 8.5, "centre_eV": -3.78, "lower_mark_eV": -5.5, "upper_mark_eV": -2.0}, "Al 3p": {"electrons_per_atom": 1.9, "centre_eV": -4.86, "lower_mark_eV": -10.0, "upper_mark_eV": -1.1}, "Si 3p": {"electrons_per_atom": 3.1, "centre_eV": -3.9, "lower_mark_eV": -7.9, "upper_mark_eV": -1.1}}, "states_at_the_fermi_level_per_eV_per_atom": 0.17, "mean_states_per_eV_per_atom_in_ranges_from_the_fermi_level": {"−1.5 to 0 eV": 0.3, "−0.3 to 0 eV": 0.17, "0 to 0.3 eV": 0.21, "0 to 1.5 eV": 0.34}, "shares_at_the_fermi_level_percent": {"Al 3p": 44, "Si 3p": 18, "Rh 4d": 7, "the rest": 31}, "states_at_the_fermi_level_per_eV_per_atom_of_its_element": {"Rh 4d": 0.11, "Al 3p": 0.11, "Si 3p": 0.14}}, "structure": {"cell": {"a": 6.65, "c": 3.709}, "sites": [["Rh", "1a", 0, 0, 0], ["Al", "3f", 0.3852, 0, 0], ["Al", "3g", 0.7433, 0, 0.5], ["Si", "2d", "1/3", "2/3", 0.5]], "relaxed_in": "r²SCAN", "starting_structure": "a calculated one from the Alexandria database"}, "ground_state": {"method": "r²SCAN", "program": "our DFT code", "energy_above_hull_meV_per_atom": 70, "magnetic_order": "none"}, "notes_on_the_results": {"notes": ["Within 1.5 eV of the Fermi level the density of states, per eV and atom and averaged over about 0.1 eV, is highest (0.49) at +1.35 eV. Within 1.5 eV of the Fermi level it is lowest (0.17) at −0.05 eV."]}, "run_times": {"this_property": ["Our DFT code, r²SCAN single point with density of states (9 atoms, 360 k-points, 2,592-point k-mesh for the density of states): 12 s on 16 vCPUs (AMD EPYC)."]}}